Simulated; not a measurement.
{"formula": "Ba5Au3", "space_group": "C2/m", "property": "relaxed structure and formation energy", "method": {"name": "r²SCAN", "program": "dft", "known_error": "On alloys and other crystals with few anions or none in our tests, it missed measured formation enthalpies by 0.05 eV per atom and volumes by 1.5% on average. Its competing phases and elements may have used any of our builds. Put on one zero, their energies agreed within 0.13 meV per atom in nine of ten, but about one magnetic run in fifty ended in another state."}, "notes": ["A learned potential took the relaxation's first steps, and DFT finished it. No distortion of lower symmetry was looked for, except any that an order of spins or orbitals brings, so the crystal may be unstable against one.", "The values with spin–orbit coupling rest on a further run, with no atom moved. All the others leave it out.", "The hull is built from a list of measured and predicted phases of these elements, in the same method. Most of those were relaxed by a learned potential and then loosely by DFT, which in a few left the potential's cell as it was.", "In our tests the cohesive energies of 22 transition metals missed by 0.4 eV per atom on average, and a compound carries its elements' errors in proportion.", "The states at the Fermi level are averaged over about 0.1 eV.", "A label such as Ba1 counts that element's sites, in the structure's order.", "The formation energy is relative to bcc Ba and fcc Au."], "values": {"formation_energy_eV_per_atom": -0.596, "energy_above_hull_meV_per_atom": 25, "cohesive_energy_eV_per_atom": 3.15, "band_gap_eV": 0.0, "states_at_fermi_level_per_eV_per_atom": 0.9, "unenhanced_sommerfeld_coefficient_mJ_per_K2_per_mol_of_atoms": 2.13, "density_g_per_cm3": 6.76, "volume_Å3_per_atom": 39.23, "magnetic_order": "none", "formation_energy_with_spin_orbit_eV_per_atom": -0.6, "band_gap_with_spin_orbit_eV": 0.0, "states_at_fermi_level_with_spin_orbit_per_eV_per_atom": 0.87, "dimensions_of_bonding": 3, "is_polar": false, "nearest_neighbours_Å": {"Ba–Au": 3.25}, "neighbours": {"Ba1": "4 Au (1 at 3.25, 1 at 3.36 and 2 at 3.45 Å) and 6 Ba at 3.89 to 4.16 Å", "Ba2": "5 Au (4 at 3.33 to 3.50 and 1 at 3.97 Å) and 4 Ba at 3.97 to 4.07 Å", "Ba3": "5 Au at 3.39 to 3.59 Å and 5 Ba at 3.97 to 4.21 Å", "Au1": "8 Ba at 3.33 to 3.50 Å", "Au2": "8 Ba at 3.38 to 3.59 Å", "Au3": "8 Ba (6 at 3.25 to 3.49 and 2 at 3.97 Å) and 1 Au at 3.68 Å"}, "lowest_mixture_of_other_formulas": [{"formula": "Ba3Au2", "space_group": "R-3", "share_of_atoms": 0.625, "formation_energy_eV_per_atom": -0.657, "structure_is_from": "the Materials Project"}, {"formula": "Ba2Au", "space_group": "Fd-3m", "share_of_atoms": 0.375, "formation_energy_eV_per_atom": -0.562, "structure_is_from": "Alexandria"}], "energy_above_that_mixture_meV_per_atom": 25}, "structure": {"cell": {"a": 7.789, "b": 18.636, "c": 8.87, "beta": 102.81}, "sites": [["Ba", "4i", 0.2455, 0, 0.4765], ["Ba", "8j", 0.1901, 0.3048, 0.6986], ["Ba", "8j", 0.2327, 0.1076, 0.8842], ["Au", "4g", 0, 0.2476, 0], ["Au", "4h", 0, 0.1523, 0.5], ["Au", "4i", 0.4456, 0, 0.1917]], "relaxed_in": "r²SCAN", "before_relaxation": {"source": "a calculated one from the Alexandria database", "space_group": "C2/m", "cell": {"a": 7.833, "b": 18.906, "c": 8.964, "beta": 103.05}, "sites": [["Ba", "4i", 0.2439, 0, 0.4736], ["Ba", "8j", 0.1856, 0.3049, 0.6987], ["Ba", "8j", 0.2294, 0.1077, 0.8807], ["Au", "4g", 0, 0.2476, 0], ["Au", "4h", 0, 0.1518, 0.5], ["Au", "4i", 0.4453, 0, 0.1892]]}}, "notes_on_the_results": {"notes": ["Another structure of this formula, one built by analogy in space group I4/mcm, lies 10 meV per atom above the crystal.", "No lower state came from starting with parallel or opposed spins."]}, "run_times": {"relaxation_and_ground_state": ["The learned potential PET-MAD, first guess at the structure, which DFT may not use (16 atoms): 15 s on 4 vCPUs (AMD EPYC).", "r²SCAN single point (16 atoms, 20 k-points, spin-polarised): 67 s on 4 vCPUs (Intel Xeon).", "r²SCAN single point, 10 runs (16 atoms, 60 k-points, light settings): from 8 s to 50 s (spin-polarised) on 16 vCPUs, summing to 5.0 min.", "r²SCAN relaxation, 2 runs (16 atoms): 25 s (160 k-points, 2 steps) and 45 s (60 k-points, 6 steps) on 16 vCPUs.", "r²SCAN single point with band energies (16 atoms, 81 k-points, bands at 104 k-points): 33 s on 16 vCPUs (AMD EPYC).", "r²SCAN single point with density of states (16 atoms, 36 k-points, 288-point k-mesh for the density of states): 24 s on 16 vCPUs (Intel Xeon).", "r²SCAN+SOC single point with density of states (16 atoms, 36 k-points, 288-point k-mesh for the density of states): 1.8 min on 16 vCPUs (AMD EPYC).", "Together these used 2.5 vCPU-hours."]}}